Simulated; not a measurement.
{"material": "MoNi₃ on H-terminated diamond(111)", "family": "contacts to diamond", "design": {"semiconductor": "diamond", "face": "(111)", "contact": "MoNi3", "termination": "H"}, "name": "MoNi₃ on H-terminated diamond(111)", "semiconductor": "diamond", "semiconductor_face": "(111)", "contact": "MoNi3", "contact_structure": "relaxed from COD 1522820", "contact_space_group": "Pmmn", "spin": "none, so any magnetic order is left out", "terminating_element": "H", "segregated_element": null, "method": "Periodic cells of alternating semiconductor and contact, each with two interfaces and its own orientation of the contact, which takes the strain. The learned potential PET-MAD chose each cell's endings and arrangement. Our DFT code then relaxed all but the semiconductor's middle in r²SCAN (PAW, 480 eV). A barrier joins r²SCAN's Fermi level to the bulk's HSE06 band edges through the electrostatic potential in that middle, with spin–orbit coupling in the valence edge. It and the interface energy are means of the cell's two interfaces. The interface energy is against the bulk semiconductor and the strained contact, whose strain energy is the learned potential's, at the chemical potentials given, which are in the middle of any range that is left free, and against the pure element for any added atoms. That with no reservoir has each cell at the potentials that favour it least, of those that the two crystals allow. A relaxation has settled once its forces are under 0.12 eV/Å and the next step promises under 0.03 eV, or once they are under 0.35 eV/Å and two steps have gained under 0.03 eV.", "check_against_measurements": {"summary": "This method failed its comparison with measurements on such contacts. Against published hole barriers of 38 contacts on bare or terminated diamond, it was 0.62 eV off (root mean square), and 0.31 eV too high on average. The difference between two contacts or terminations was 0.66 eV off, which ties with the 0.67 eV of predicting none. Compounds and interface energies are unchecked. That comparison came before terminated faces were made to keep their order, and a rerun of most of those cases was no better. The calculated gap is 5.30 eV, against a measured 5.47 (as quoted by Baumann and Nemanich, Journal of Applied Physics 83, 2072, 1998). So these values are this method's, and aren't known to be a real contact's.", "properties": {}}, "notes": ["every interface is clean and at 0 K; the search lets the outer 3 to 4 Å of each crystal mix, which for a reactive metal can take up most or all of the contact, as that may be only 11 Å thick", "the search is short and can miss the lowest arrangement, and the barriers have no image lowering or band bending", "the k-mesh is shifted to leave out the zone's centre, so states at a band's very edge aren't sampled; a negative barrier means that the Fermi level lies in the band, and its size is rough", "VASP supplied the band edges' small steps from the k-mesh to the true extrema, and the spin–orbit shift", "each face has one terminating atom for each of its outer atoms, and the search favoured arrangements that keep that layer on it under the contact"], "caution": "Some of these results are doubtful; see the notes after them.", "electron_barrier_eV": 4.65, "hole_barrier_eV": 0.65, "hse06_band_gap_eV": 5.3, "interface_energy_J_per_m2": 1.25, "interface_energy_with_no_reservoir_J_per_m2": 1.25, "values_are": "means over the cells", "cells_without_a_result": 0, "barrier_standard_error_eV": 0.1, "barrier_standard_error_is": "from the 0.14 eV by which such a contact's cells usually scatter", "chemical_potentials_against_the_elements_eV": {"C": 0.0, "Mo": -0.11, "Ni": -0.04}, "cells": [{"contact_face": "(100)", "contact_strains_percent": [1.2, -1.4], "area_angstrom2": 22.0, "formula": "C80H8Mo7Ni21", "electron_barrier_eV": 4.73, "hole_barrier_eV": 0.56, "interface_energy_J_per_m2": 1.35, "k_mesh": [6, 6, 1], "largest_force_eV_per_angstrom": 0.288, "relaxation_settled": true, "thickest_mixed_layer_angstrom": 0.0, "contact_atoms": 28, "contact_atoms_over_3.6_angstrom_from_the_semiconductors": 28, "structure_from_the_learned_potential": {"lattice_angstrom": [[0.0, 4.361, 0.0], [-5.035, 0.0, 0.0], [-0.017, -1.471, 38.353]], "species": ["Ni", "Ni", "Ni", "Mo", "Mo", "Ni", "Ni", "Ni", "H", "H", "H", "H", "C", "C", "C", "C", "C", "C", "C", "C", "C", "C", "C", "C", "C", "C", "C", "C", "C", "C", "C", "C", "C", "C", "C", "C", "C", "C", "C", "C", "C", "C", "C", "C", "C", "C", "C", "C", "C", "C", "C", "C", "C", "C", "C", "C", "C", "C", "C", "C", "C", "C", "C", "C", "C", "C", "C", "C", "C", "C", "C", "C", "C", "C", "C", "C", "C", "C", "C", "C", "C", "C", "C", "C", "C", "C", "C", "C", "C", "C", "C", "C", "H", "H", "H", "H", "Ni", "Ni", "Ni", "Mo", "Mo", "Ni", "Ni", "Ni", "Ni", "Ni", "Ni", "Mo", "Ni", "Ni", "Ni", "Mo", "Ni", "Ni", "Ni", "Mo"], "cartesian_positions_angstrom": [[-3.771, 3.584, -16.02], [-2.529, 1.405, -16.013], [-5.014, 1.405, -16.013], [-1.253, 3.573, -15.954], [-3.77, 2.206, -14.013], [-1.252, 2.144, -13.965], [-2.516, 4.36, -13.92], [0.01, 4.359, -13.919], [-3.774, 2.184, -11.622], [-2.502, 0.011, -11.619], [0.006, 4.355, -11.614], [-1.248, 2.171, -11.616], [-2.509, -0.001, -10.507], [-5.025, 4.36, -10.503], [-1.248, 2.179, -10.507], [-3.77, 2.179, -10.495], [-3.767, 0.724, -10.022], [-5.026, 2.91, -10.019], [-2.509, 2.905, -10.023], [-1.248, 0.725, -10.018], [-1.253, 0.729, -8.472], [-5.031, 2.906, -8.469], [-2.515, 2.908, -8.474], [-3.776, 0.726, -8.472], [-1.256, 3.636, -7.959], [-3.773, 3.633, -7.957], [-5.031, 1.454, -7.959], [-2.515, 1.453, -7.956], [-3.771, 3.632, -6.418], [-5.029, 1.453, -6.42], [-1.253, 3.631, -6.42], [-2.513, 1.45, -6.417], [-2.512, 4.358, -5.906], [-5.03, 4.358, -5.903], [-3.769, 2.178, -5.905], [-1.255, 2.178, -5.906], [-2.516, 0.004, -4.365], [-0.0, 4.362, -4.362], [-1.26, 2.181, -4.364], [-3.778, 2.179, -4.366], [-3.777, 0.725, -3.85], [-0.0, 2.908, -3.849], [-1.256, 0.728, -3.849], [-2.52, 2.91, -3.851], [-3.777, 0.727, -2.313], [0.0, 2.907, -2.313], [-1.259, 0.727, -2.313], [-2.518, 2.907, -2.313], [-2.518, 1.454, -1.799], [-3.777, 3.634, -1.799], [0.0, 1.454, -1.799], [-1.259, 3.634, -1.799], [-2.518, 1.454, -0.257], [-3.777, 3.634, -0.257], [0.0, 1.454, -0.257], [-1.259, 3.634, -0.257], [-1.259, 2.18, 0.257], [-2.518, 4.361, 0.257], [-3.777, 2.18, 0.257], [0.0, 4.361, 0.257], [-1.259, 2.18, 1.799], [-2.518, 4.361, 1.799], [-3.777, 2.18, 1.799], [0.0, 4.361, 1.799], [0.0, 2.907, 2.313], [-1.259, 0.727, 2.313], [-2.518, 2.907, 2.313], [-3.777, 0.727, 2.313], [0.002, 2.906, 3.851], [-1.258, 0.726, 3.85], [-2.517, 2.904, 3.85], [-3.775, 0.727, 3.851], [-1.258, 3.633, 4.363], [-5.034, 1.452, 4.364], [-2.516, 1.451, 4.367], [-3.775, 3.634, 4.364], [-1.257, 3.631, 5.906], [0.002, 1.452, 5.905], [-2.516, 1.448, 5.91], [-3.775, 3.631, 5.906], [-2.515, 4.356, 6.421], [-5.034, -0.001, 6.417], [-1.258, 2.177, 6.415], [-3.774, 2.175, 6.417], [-2.51, -0.003, 7.967], [-5.031, -0.005, 7.964], [-1.253, 2.179, 7.958], [-3.771, 2.18, 7.967], [-1.252, 0.728, 8.441], [-5.032, 2.903, 8.446], [-2.509, 2.904, 8.444], [-3.772, 0.724, 8.442], [-1.248, 0.73, 9.55], [-0.006, 2.898, 9.558], [-2.497, 2.908, 9.556], [-3.773, 0.734, 9.568], [-0.01, 2.895, 11.866], [-2.536, 2.895, 11.869], [-1.272, 0.682, 11.912], [-3.79, 0.742, 11.954], [-1.271, 2.105, 13.904], [-5.032, 4.299, 13.955], [-2.548, 4.298, 13.955], [-3.789, 2.116, 13.965], [-0.019, 2.911, 16.048], [-1.271, 0.709, 16.045], [-2.526, 2.912, 16.048], [-3.79, 0.748, 16.068], [-2.529, 4.29, 18.147], [-0.014, 4.291, 18.148], [-3.789, 2.145, 18.149], [-1.271, 2.092, 18.15], [-0.019, 2.909, 20.25], [-1.271, 0.708, 20.252], [-2.526, 2.91, 20.25], [-3.789, 0.746, 20.228]]}, "structure_relaxed_in_r2scan": {"lattice_angstrom": [[0.0, 4.361, 0.0], [-5.035, 0.0, 0.0], [-0.042, -1.459, 38.887]], "species": ["Ni", "Ni", "Ni", "Mo", "Mo", "Ni", "Ni", "Ni", "H", "H", "H", "H", "C", "C", "C", "C", "C", "C", "C", "C", "C", "C", "C", "C", "C", "C", "C", "C", "C", "C", "C", "C", "C", "C", "C", "C", "C", "C", "C", "C", "C", "C", "C", "C", "C", "C", "C", "C", "C", "C", "C", "C", "C", "C", "C", "C", "C", "C", "C", "C", "C", "C", "C", "C", "C", "C", "C", "C", "C", "C", "C", "C", "C", "C", "C", "C", "C", "C", "C", "C", "C", "C", "C", "C", "C", "C", "C", "C", "C", "C", "C", "C", "H", "H", "H", "H", "Ni", "Ni", "Ni", "Mo", "Mo", "Ni", "Ni", "Ni", "Ni", "Ni", "Ni", "Mo", "Ni", "Ni", "Ni", "Mo", "Ni", "Ni", "Ni", "Mo"], "cartesian_positions_angstrom": [[-3.775, 3.61, -16.351], [-2.526, 1.416, -16.363], [-5.023, 1.416, -16.363], [-1.257, 3.57, -16.311], [-3.775, 2.191, -14.36], [-1.258, 2.133, -14.289], [-2.485, 4.32, -14.268], [-0.03, 4.32, -14.268], [-3.781, 2.174, -11.643], [-2.512, 0.001, -11.639], [0.001, 4.363, -11.639], [-1.26, 2.174, -11.634], [-2.512, -0.004, -10.531], [-5.032, 4.358, -10.532], [-1.258, 2.175, -10.527], [-3.776, 2.178, -10.525], [-3.772, 0.722, -10.047], [-5.035, 2.906, -10.04], [-2.516, 2.904, -10.041], [-1.254, 0.721, -10.041], [-1.261, 0.723, -8.489], [-5.037, 2.907, -8.487], [-2.519, 2.908, -8.488], [-3.78, 0.723, -8.49], [-1.26, 3.631, -7.973], [-3.778, 3.63, -7.975], [-5.038, 1.454, -7.976], [-2.52, 1.453, -7.975], [-3.774, 3.632, -6.431], [-5.035, 1.451, -6.431], [-1.255, 3.63, -6.429], [-2.514, 1.449, -6.429], [-2.515, 4.357, -5.915], [-5.032, 4.358, -5.916], [-3.773, 2.177, -5.918], [-1.257, 2.178, -5.913], [-2.517, 0.0, -4.37], [0.003, 4.363, -4.373], [-1.267, 2.179, -4.369], [-3.781, 2.177, -4.372], [-3.775, 0.725, -3.852], [-0.006, 2.909, -3.856], [-1.256, 0.725, -3.854], [-2.524, 2.908, -3.852], [-3.777, 0.727, -2.313], [0.0, 2.907, -2.313], [-1.259, 0.727, -2.313], [-2.518, 2.907, -2.313], [-2.518, 1.454, -1.799], [-3.777, 3.634, -1.799], [0.0, 1.454, -1.799], [-1.259, 3.634, -1.799], [-2.518, 1.454, -0.257], [-3.777, 3.634, -0.257], [0.0, 1.454, -0.257], [-1.259, 3.634, -0.257], [-1.259, 2.18, 0.257], [-2.518, 4.361, 0.257], [-3.777, 2.18, 0.257], [0.0, 4.361, 0.257], [-1.259, 2.18, 1.799], [-2.518, 4.361, 1.799], [-3.777, 2.18, 1.799], [0.0, 4.361, 1.799], [0.0, 2.907, 2.313], [-1.259, 0.727, 2.313], [-2.518, 2.907, 2.313], [-3.777, 0.727, 2.313], [-0.002, 2.906, 3.855], [-1.262, 0.725, 3.855], [-2.519, 2.904, 3.852], [-3.778, 0.725, 3.854], [-1.262, 3.632, 4.367], [-5.038, 1.452, 4.365], [-2.521, 1.452, 4.367], [-3.777, 3.632, 4.364], [-1.263, 3.625, 5.912], [-0.003, 1.445, 5.911], [-2.521, 1.444, 5.911], [-3.78, 3.624, 5.91], [-2.522, 4.352, 6.426], [-5.039, -0.009, 6.424], [-1.263, 2.172, 6.425], [-3.78, 2.171, 6.427], [-2.519, -0.008, 7.979], [-5.04, -0.01, 7.976], [-1.261, 2.172, 7.974], [-3.779, 2.176, 7.979], [-1.261, 0.72, 8.453], [-5.041, 2.899, 8.46], [-2.518, 2.9, 8.459], [-3.78, 0.718, 8.454], [-1.26, 0.719, 9.559], [-0.006, 2.898, 9.568], [-2.516, 2.902, 9.566], [-3.774, 0.71, 9.573], [-0.069, 2.866, 12.072], [-2.523, 2.866, 12.071], [-1.296, 0.678, 12.095], [-3.814, 0.737, 12.171], [-1.297, 2.115, 14.112], [-5.063, 4.321, 14.168], [-2.566, 4.321, 14.168], [-3.815, 2.156, 14.157], [-0.052, 2.913, 16.241], [-1.298, 0.708, 16.256], [-2.543, 2.913, 16.241], [-3.815, 0.762, 16.253], [-2.566, 4.322, 18.343], [-0.03, 4.322, 18.343], [-3.816, 2.176, 18.343], [-1.298, 2.117, 18.343], [-0.053, 2.91, 20.446], [-1.299, 0.705, 20.429], [-2.544, 2.91, 20.446], [-3.816, 0.759, 20.435]]}}, {"contact_face": "(001)", "contact_strains_percent": [3.9, 1.2], "area_angstrom2": 22.0, "formula": "C88H8Mo6Ni18", "electron_barrier_eV": 4.57, "hole_barrier_eV": 0.73, "interface_energy_J_per_m2": 1.14, "k_mesh": [6, 6, 1], "largest_force_eV_per_angstrom": 0.3, "relaxation_settled": true, "thickest_mixed_layer_angstrom": 0.0, "contact_atoms": 24, "contact_atoms_over_3.6_angstrom_from_the_semiconductors": 20, "structure_from_the_learned_potential": {"lattice_angstrom": [[0.0, 4.361, 0.0], [-5.035, 0.0, 0.0], [-1.276, 1.436, 38.954]], "species": ["Ni", "Ni", "Ni", "Mo", "Mo", "Ni", "Ni", "Ni", "H", "H", "H", "H", "C", "C", "C", "C", "C", "C", "C", "C", "C", "C", "C", "C", "C", "C", "C", "C", "C", "C", "C", "C", "C", "C", "C", "C", "C", "C", "C", "C", "C", "C", "C", "C", "C", "C", "C", "C", "C", "C", "C", "C", "C", "C", "C", "C", "C", "C", "C", "C", "C", "C", "C", "C", "C", "C", "C", "C", "C", "C", "C", "C", "C", "C", "C", "C", "C", "C", "C", "C", "C", "C", "C", "C", "C", "C", "C", "C", "C", "C", "C", "C", "C", "C", "C", "C", "C", "C", "C", "C", "H", "H", "H", "H", "Ni", "Ni", "Ni", "Mo", "Mo", "Ni", "Ni", "Ni", "Ni", "Ni", "Ni", "Mo", "Mo", "Ni", "Ni", "Ni"], "cartesian_positions_angstrom": [[-5.016, 2.186, -16.587], [-2.524, 2.186, -16.586], [-3.77, 4.366, -15.881], [-1.252, 4.365, -15.779], [-3.767, 2.183, -14.443], [-1.25, 2.187, -14.398], [-2.523, 4.37, -13.757], [-5.016, 4.369, -13.755], [-0.0, -0.007, -11.615], [-3.781, 2.177, -11.615], [-2.511, 4.364, -11.622], [-1.249, 2.176, -11.616], [-1.255, 2.183, -10.514], [-3.778, 2.178, -10.507], [-5.034, -0.004, -10.497], [-2.518, 0.002, -10.504], [-3.781, 0.727, -10.026], [-2.519, 2.906, -10.026], [-5.031, 2.906, -10.026], [-1.256, 0.728, -10.023], [-5.035, 2.906, -8.478], [-3.778, 0.723, -8.476], [-2.519, 2.907, -8.481], [-1.261, 0.729, -8.476], [-5.036, 1.451, -7.965], [-2.521, 1.454, -7.964], [-3.776, 3.631, -7.961], [-1.261, 3.635, -7.965], [-5.032, 1.453, -6.424], [-2.515, 1.453, -6.422], [-3.773, 3.635, -6.42], [-1.26, 3.634, -6.424], [-2.516, 4.362, -5.906], [-5.035, -0.002, -5.91], [-3.774, 2.18, -5.905], [-1.255, 2.18, -5.907], [-0.003, 0.001, -4.365], [-2.516, -0.001, -4.363], [-3.774, 2.178, -4.361], [-1.255, 2.184, -4.365], [-3.776, 0.724, -3.852], [0.004, 2.908, -3.85], [-1.26, 0.731, -3.852], [-2.515, 2.906, -3.851], [-3.777, 0.727, -2.313], [0.0, 2.907, -2.313], [-1.259, 0.727, -2.313], [-2.518, 2.907, -2.313], [-2.518, 1.454, -1.799], [-3.777, 3.634, -1.799], [0.0, 1.454, -1.799], [-1.259, 3.634, -1.799], [-2.518, 1.454, -0.257], [-3.777, 3.634, -0.257], [0.0, 1.454, -0.257], [-1.259, 3.634, -0.257], [-1.259, 2.18, 0.257], [-2.518, 4.361, 0.257], [-3.777, 2.18, 0.257], [0.0, 4.361, 0.257], [-1.259, 2.18, 1.799], [-2.518, 4.361, 1.799], [-3.777, 2.18, 1.799], [0.0, 4.361, 1.799], [0.0, 2.907, 2.313], [-1.259, 0.727, 2.313], [-2.518, 2.907, 2.313], [-3.777, 0.727, 2.313], [-0.005, 2.904, 3.851], [-1.264, 0.727, 3.852], [-2.522, 2.905, 3.852], [-3.778, 0.725, 3.852], [-2.521, 1.454, 4.365], [-1.263, 3.632, 4.362], [-3.781, 3.63, 4.364], [-0.003, 1.451, 4.363], [-3.778, 3.633, 5.907], [-1.259, 3.634, 5.906], [-5.034, 1.456, 5.905], [-2.518, 1.45, 5.908], [-5.036, 4.362, 6.417], [-2.518, 4.357, 6.422], [-1.26, 2.179, 6.418], [-3.775, 2.179, 6.422], [-0.002, 4.361, 7.958], [-2.516, 4.358, 7.963], [-3.779, 2.182, 7.963], [-1.262, 2.181, 7.959], [-1.258, 0.728, 8.474], [-2.519, 2.905, 8.472], [-3.777, 0.725, 8.47], [-0.003, 2.908, 8.475], [-1.256, 0.732, 10.021], [-2.517, 2.906, 10.021], [0.001, 2.912, 10.022], [-3.778, 0.731, 10.018], [-1.26, 3.639, 10.494], [-3.775, 3.639, 10.494], [-2.519, 1.453, 10.502], [0.002, 1.458, 10.504], [-2.516, 1.451, 11.61], [-1.251, 3.638, 11.614], [0.002, 1.457, 11.607], [-3.782, 3.64, 11.614], [-3.774, 3.621, 13.752], [-1.282, 3.621, 13.755], [-0.008, 1.441, 14.401], [-2.524, 1.439, 14.442], [-0.01, 3.622, 15.779], [-2.528, 3.622, 15.878], [-1.282, 1.442, 16.583], [-3.773, 1.443, 16.584], [-1.28, 3.622, 18.007], [-3.776, 3.62, 18.007], [-0.011, 1.441, 18.748], [-2.528, 1.44, 18.805], [-0.01, 3.623, 20.147], [-2.527, 3.622, 20.206], [-1.26, 1.442, 20.944], [-3.796, 1.443, 20.945]]}, "structure_relaxed_in_r2scan": {"lattice_angstrom": [[0.0, 4.361, 0.0], [-5.035, 0.0, 0.0], [-1.274, 1.442, 38.935]], "species": ["Ni", "Ni", "Ni", "Mo", "Mo", "Ni", "Ni", "Ni", "H", "H", "H", "H", "C", "C", "C", "C", "C", "C", "C", "C", "C", "C", "C", "C", "C", "C", "C", "C", "C", "C", "C", "C", "C", "C", "C", "C", "C", "C", "C", "C", "C", "C", "C", "C", "C", "C", "C", "C", "C", "C", "C", "C", "C", "C", "C", "C", "C", "C", "C", "C", "C", "C", "C", "C", "C", "C", "C", "C", "C", "C", "C", "C", "C", "C", "C", "C", "C", "C", "C", "C", "C", "C", "C", "C", "C", "C", "C", "C", "C", "C", "C", "C", "C", "C", "C", "C", "C", "C", "C", "C", "H", "H", "H", "H", "Ni", "Ni", "Ni", "Mo", "Mo", "Ni", "Ni", "Ni", "Ni", "Ni", "Ni", "Mo", "Mo", "Ni", "Ni", "Ni"], "cartesian_positions_angstrom": [[-5.03, 2.185, -16.575], [-2.513, 2.185, -16.575], [-3.772, 4.365, -15.904], [-1.254, 4.365, -15.812], [-3.772, 2.184, -14.449], [-1.254, 2.184, -14.4], [-2.52, 4.365, -13.783], [-5.025, 4.365, -13.783], [0.002, 0.001, -11.627], [-3.774, 2.176, -11.618], [-2.518, 4.368, -11.622], [-1.264, 2.187, -11.618], [-1.262, 2.179, -10.517], [-3.774, 2.18, -10.509], [-5.032, 0.001, -10.51], [-2.516, 0.001, -10.505], [-3.772, 0.727, -10.027], [-2.514, 2.908, -10.028], [-5.039, 2.903, -10.026], [-1.258, 0.73, -10.026], [-5.036, 2.907, -8.474], [-3.778, 0.728, -8.474], [-2.519, 2.908, -8.475], [-1.258, 0.724, -8.475], [-5.035, 1.456, -7.966], [-2.518, 1.454, -7.968], [-3.779, 3.634, -7.968], [-1.258, 3.632, -7.965], [-5.036, 1.454, -6.423], [-2.518, 1.454, -6.424], [-3.777, 3.633, -6.424], [-1.258, 3.634, -6.422], [-2.518, 4.362, -5.911], [-5.036, 0.001, -5.911], [-3.778, 2.179, -5.916], [-1.259, 2.18, -5.913], [-0.0, 0.0, -4.371], [-2.517, -0.0, -4.371], [-3.781, 2.18, -4.375], [-1.261, 2.181, -4.371], [-3.776, 0.726, -3.856], [-0.002, 2.908, -3.858], [-1.259, 0.728, -3.856], [-2.522, 2.906, -3.858], [-3.777, 0.727, -2.313], [0.0, 2.907, -2.313], [-1.259, 0.727, -2.313], [-2.518, 2.907, -2.313], [-2.518, 1.454, -1.799], [-3.777, 3.634, -1.799], [0.0, 1.454, -1.799], [-1.259, 3.634, -1.799], [-2.518, 1.454, -0.257], [-3.777, 3.634, -0.257], [0.0, 1.454, -0.257], [-1.259, 3.634, -0.257], [-1.259, 2.18, 0.257], [-2.518, 4.361, 0.257], [-3.777, 2.18, 0.257], [0.0, 4.361, 0.257], [-1.259, 2.18, 1.799], [-2.518, 4.361, 1.799], [-3.777, 2.18, 1.799], [0.0, 4.361, 1.799], [0.0, 2.907, 2.313], [-1.259, 0.727, 2.313], [-2.518, 2.907, 2.313], [-3.777, 0.727, 2.313], [0.003, 2.908, 3.856], [-1.255, 0.726, 3.856], [-2.513, 2.909, 3.855], [-3.774, 0.727, 3.856], [-2.514, 1.454, 4.367], [-1.255, 3.635, 4.373], [-3.774, 3.635, 4.368], [0.003, 1.455, 4.369], [-3.774, 3.636, 5.909], [-1.253, 3.636, 5.914], [-5.032, 1.454, 5.91], [-2.516, 1.456, 5.908], [-5.03, 4.364, 6.426], [-2.515, 4.363, 6.422], [-1.256, 2.18, 6.424], [-3.774, 2.182, 6.424], [0.003, 4.36, 7.968], [-2.515, 4.362, 7.966], [-3.774, 2.179, 7.968], [-1.255, 2.179, 7.968], [-1.256, 0.725, 8.48], [-2.514, 2.908, 8.476], [-3.774, 0.725, 8.476], [0.003, 2.908, 8.476], [-1.258, 0.722, 10.031], [-2.516, 2.905, 10.032], [0.003, 2.904, 10.028], [-3.774, 0.723, 10.029], [-1.257, 3.63, 10.513], [-3.774, 3.63, 10.517], [-2.515, 1.451, 10.517], [0.002, 1.45, 10.517], [-2.517, 1.45, 11.626], [-1.256, 3.629, 11.63], [0.001, 1.452, 11.619], [-3.775, 3.628, 11.635], [-3.78, 3.629, 13.789], [-1.275, 3.629, 13.788], [-0.01, 1.448, 14.406], [-2.528, 1.449, 14.454], [-0.01, 3.628, 15.818], [-2.528, 3.628, 15.909], [-1.27, 1.448, 16.58], [-3.786, 1.448, 16.58], [-1.289, 3.628, 18.03], [-3.768, 3.628, 18.03], [-0.01, 1.447, 18.729], [-2.528, 1.447, 18.784], [-0.011, 3.627, 20.156], [-2.528, 3.627, 20.211], [-1.25, 1.447, 20.91], [-3.807, 1.447, 20.91]]}}], "notes_on_the_results": {"notes": ["at hole barriers under 0.59 eV the Fermi level is inside r²SCAN's own valence band, whose holes may hold the barrier up"]}, "run_times": ["structure search with the learned potential PET-MAD, 2 runs (116 to 120 atoms): 838 to 855 s each on 16 vCPUs (AMD EPYC).", "r²SCAN relaxation in our DFT code, 2 runs (116 to 120 atoms): 177 to 194 s each on 16 vCPUs (AMD EPYC, Intel Xeon).", "r²SCAN single point in our DFT code, 2 runs (116 to 120 atoms): 179 to 214 s each on 16 vCPUs (AMD EPYC)."]}